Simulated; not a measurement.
{"formula": "LiPa2PuS4", "space_group": "P2/m", "property": "relaxed structure and formation energy", "method": {"name": "r²SCAN", "program": "dft", "known_error": "On compounds of Pa to Cm in our tests, with or without rVV10, it missed over 50 measured formation enthalpies by 0.07 to 0.08 eV per atom and 147 volumes by 2.2% on average."}, "notes": ["A learned potential took the relaxation's first steps, and DFT finished it. No distortion of lower symmetry was looked for, except any that an order of spins or orbitals brings, so the crystal may be unstable against one.", "The values with spin–orbit coupling rest on a further run, with no atom moved and the spins started along c. All the others leave it out. With Pa to Cm we haven't tested the coupling's effect on the formation energy against measurement, and it can differ much between functionals and between programs.", "The hull is built from a list of measured and predicted phases of these elements, in the same method. Most of those were relaxed by a learned potential and then loosely by DFT, which in a few left the potential's cell as it was.", "In our tests the cohesive energies of Th to Cm missed by up to 1 eV per atom.", "The density takes Pu's mass number as 244.", "The states at the Fermi level are averaged over about 0.1 eV.", "A label such as Pa1 counts that element's sites, in the structure's order.", "Our list of phases has no other structure of this formula, so none was compared.", "Few compounds of Pa have been made, so a missing competing phase is likelier than usual.", "A partly filled 5f shell has several states in r²SCAN, and a calculation can end in one that is up to 0.1 eV per atom above the lowest, with another gap and another ranking of the magnetic orders. In our tests, r²SCAN's volumes for metals with moments on uranium, plutonium or americium ran from 6% too small to 15% too large.", "The moments on protactinium and plutonium are the spins alone, without the orbital moment, which opposes the spin and is usually as large or larger. The real moments on protactinium and plutonium, and their order, may be quite different, and in many such metals they vanish. With five 5f electrons plutonium's real moment is about 1 μB at most, and with six it is zero, so a larger spin here doesn't mean a larger real moment.", "Protactinium and plutonium have no stable isotopes, so this crystal is radioactive.", "DFT can miss strong correlation in the 5f bands of protactinium and plutonium, so the real states at the Fermi level may be quite different.", "r²SCAN can give a metal moments that are too large, or that the real one lacks, and can choose the wrong order."], "values": {"formation_energy_eV_per_atom": -1.817, "energy_above_hull_meV_per_atom": 39, "cohesive_energy_eV_per_atom": 5.49, "band_gap_eV": 0.0, "states_at_fermi_level_per_eV_per_atom": 0.49, "unenhanced_sommerfeld_coefficient_mJ_per_K2_per_mol_of_atoms": 1.14, "density_g_per_cm3": 8.32, "volume_Å3_per_atom": 20.98, "magnetic_order": "ferrimagnetic", "kind_of_order_is_decided_in_this_method": true, "net_moment_μB_per_formula_unit": 3.08, "formation_energy_with_spin_orbit_eV_per_atom": -1.812, "band_gap_with_spin_orbit_eV": 0.0, "states_at_fermi_level_with_spin_orbit_per_eV_per_atom": 0.54, "dimensions_of_bonding": 3, "is_polar": false, "nearest_neighbours_Å": {"Li–S": 2.68, "Pu–S": 2.75, "Pa–S": 2.76}, "neighbours": {"Li": "6 S (2 at 2.68 and 4 at 2.70 Å) [LiS₆ octahedron]", "Pa1": "6 S (2 at 2.76 and 4 at 2.77 Å) and 6 Pa (2 at 3.79 and 4 at 3.80 Å) [PaS₆ octahedron, angles 84 to 96°]", "Pa2": "6 S (4 at 2.83 and 2 at 2.85 Å) and 6 Pa (2 at 3.79 and 4 at 3.80 Å) [PaS₆ octahedron, angles 84 to 96°]", "Pu": "6 S (4 at 2.75 and 2 at 2.76 Å) [PuS₆ octahedron, angles 87 to 93°]", "S1": "1 Li at 2.68 Å, 2 Pu at 2.75 Å and 3 Pa (2 at 2.77 and 1 at 2.85 Å)", "S2": "2 Li at 2.70 Å, 1 Pu at 2.76 Å and 3 Pa (1 at 2.76 and 2 at 2.83 Å)"}, "shortest_distances_of_other_pairs_Å": {"Li–Li": 3.79, "Pu–Pu": 3.79, "Li–Pu": 3.8}, "lowest_mixture_of_other_formulas": [{"formula": "Pa2S3", "space_group": "Pnma", "share_of_atoms": 0.312, "formation_energy_eV_per_atom": -1.901, "structure_is_by_analogy": true}, {"formula": "PaS", "space_group": "Fm-3m", "share_of_atoms": 0.25, "formation_energy_eV_per_atom": -1.733, "structure_is_by_analogy": true}, {"formula": "PuS", "space_group": "R-3m", "share_of_atoms": 0.25, "formation_energy_eV_per_atom": -2.183, "structure_is_from": "the Materials Project"}, {"formula": "Li2S", "space_group": "Fm-3m", "share_of_atoms": 0.188, "formation_energy_eV_per_atom": -1.511, "structure_is_from": "the Materials Project"}], "energy_above_that_mixture_meV_per_atom": 39}, "structure": {"cell": {"a": 6.59, "b": 3.791, "c": 7.061, "beta": 107.92}, "sites": [["Li", "1a", 0, 0, 0], ["Pa", "1f", 0, 0.5, 0.5], ["Pa", "1g", 0.5, 0, 0.5], ["Pu", "1e", 0.5, 0.5, 0], ["S", "2m", 0.2432, 0, 0.7585], ["S", "2n", 0.2377, 0.5, 0.2387]], "relaxed_in": "r²SCAN", "before_relaxation": {"source": "a calculated one from the Alexandria database", "space_group": "P2/m", "cell": {"a": 6.672, "b": 3.84, "c": 6.795, "beta": 109.12}, "sites": [["Li", "1a", 0, 0, 0], ["Pa", "1f", 0, 0.5, 0.5], ["Pa", "1g", 0.5, 0, 0.5], ["Pu", "1e", 0.5, 0.5, 0], ["S", "2m", 0.2435, 0, 0.7571], ["S", "2n", 0.2384, 0.5, 0.2413]]}}, "notes_on_the_results": {"notes": ["Through its 6 S, Li shares edges with 2 Li, 6 Pa and 4 Pu, and corners with 6 Pa. Through its 6 S, Pa1 shares edges with 4 Li, 6 Pa and 2 Pu, and corners with 6 Pu. Through its 6 S, Pa2 shares edges with 2 Li, 6 Pa and 4 Pu, and corners with 6 Li. Through its 6 S, Pu shares edges with 4 Li, 6 Pa and 2 Pu, and corners with 6 Pa.", "The formation energy is relative to bcc Li, tetragonal Pa, distorted δ-Pu (not its usual form, antiferromagnetic in r²SCAN, unlike the real metal) and orthorhombic S₈."]}, "run_times": {"relaxation_and_ground_state": ["The learned potential PET-OMat, first guess at the structure, which DFT may not use (8 atoms): 10 s on 4 vCPUs (AMD EPYC).", "r²SCAN single point, 7 runs (spin-polarised): from 95 s (8 atoms, 200 k-points, light settings) to 5.6 min (8 atoms, 54 k-points) on 4 vCPUs (Intel Xeon), summing to 20 min.", "r²SCAN single point, 13 runs (spin-polarised): from 32 s (16 atoms, 120 k-points, light settings) to 15 min (32 atoms, 140 k-points) on 16 vCPUs (Intel Xeon), summing to 36 min.", "r²SCAN relaxation, 6 runs (spin-polarised): from 85 s (8 atoms, 240 k-points, 3 steps) to 15 min (32 atoms, 56 k-points, 6 steps) on 16 vCPUs (Intel Xeon), summing to 43 min.", "r²SCAN single point with band energies (8 atoms, 528 k-points, bands at 372 k-points, spin-polarised): 2.0 min on 16 vCPUs (Intel Xeon).", "r²SCAN single point with density of states (8 atoms, 128 k-points, 1,024-point k-mesh for the density of states, spin-polarised): 51 s on 16 vCPUs (Intel Xeon).", "r²SCAN+SOC single point with density of states (8 atoms, 128 k-points, 1,024-point k-mesh for the density of states): 5.2 min on 16 vCPUs (Intel Xeon).", "Together these used 24 vCPU-hours."]}}